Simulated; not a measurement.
{"formula": "Cs2TeI6", "space_group": "Fm-3m", "property": "relaxed structure and ground state", "method": {"name": "r²SCAN", "program": "dft", "spin_orbit_shift_from": {"band gap": "r²SCAN+SOC", "formation energy": "r²SCAN+SOC"}, "in_general": "The crystal is relaxed with density functional theory in a plane-wave PAW code, using r²SCAN, a meta-GGA functional, with spin. DFT starts from a learned potential's guess (PET-MAD or PET-OMat) where that lies near the starting structure, and from the starting structure too where the guess goes far. A few collinear magnetic orders are tried wherever a moment survives, and the relaxation keeps the starting symmetry unless such an order lowers it. All this is at 0 K, for perfectly ordered crystals, without zero-point energy, spin–orbit coupling, a Hubbard U or long-range dispersion forces."}, "structure": {"cell": {"a": 11.904}, "sites": [["Cs", "8c", 0.25, 0.25, 0.25], ["Te", "4a", 0, 0, 0], ["I", "24e", 0.2484, 0, 0]], "relaxed_in": "r²SCAN", "starting_structure": "a calculated one from the Materials Project", "before_relaxation": {"space_group": "Fm-3m", "cell": {"a": 11.865}, "sites": [["Cs", "8c", 0.25, 0.25, 0.25], ["Te", "4a", 0, 0, 0], ["I", "24e", 0.2493, 0, 0]]}}, "values": {"volume_Å3_per_atom": 46.86, "density_g_per_cm3": 4.55, "formation_energy_eV_per_atom": -0.952, "cohesive_energy_eV_per_atom": 2.19, "band_gap_eV": 1.61, "least_direct_gap_eV": 1.9, "formation_energy_with_spin_orbit_eV_per_atom": -0.94, "band_gap_with_spin_orbit_eV": 1.38, "magnetic_order": "none"}, "measured": ["Measured at an unlisted temperature: a = 11.700 Å (Manojlovic, Bulletin of the Institute of Nuclear Sciences Boris Kidrich 6, 149, 1956; COD 1534979). The relaxed volume is 5.3% larger. Only the cell is compared, since that entry's coordinates are uncertain."], "notes_on_the_results": {"notes": ["Relaxed Cs₂TeI₆: space group Fm-3m, 9 atoms in the primitive cell, 46.86 Å³ per atom, 4.55 g/cm³", "Neighbours: Cs has 12 I at 4.21 Å [CsI₁₂ cuboctahedron]. Te has 6 I at 2.96 Å [TeI₆ octahedron]. I has 1 Te at 2.96 Å and 4 Cs at 4.21 Å.", "Formation energy: −0.952 eV per atom, from bcc Cs (space group Im-3m), trigonal Te (space group P3_121) and solid I₂ (space group Cmce).", "Magnetism: no moments survive from a start with parallel spins.", "Band gap (r²SCAN): 1.61 eV, indirect, from Γ to L. The least direct gap is 1.90 eV, at L.", "Band gap in r²SCAN, with spin–orbit coupling: 1.38 eV, against 1.61 eV without it. With it the least direct gap is 1.61 eV.", "In r²SCAN the coupling raises the formation energy by 0.012 eV per atom, to −0.940."]}, "run_times": {"this_calculation": ["r²SCAN single point, 2 runs (9 atoms): 7 s (16 k-points) and 9 s (3×3×3 k-mesh, spin-polarised) on 4 vCPUs (Intel Xeon).", "r²SCAN relaxation, 2 runs (9 atoms): 25 s (5×5×5 k-mesh, 2 steps) and 27 s (3×3×3 k-mesh, 6 steps) on 4 vCPUs (Intel Xeon).", "r²SCAN single point with band energies, 2 runs (9 atoms, 3×3×3 k-mesh): 12 s (bands at 16 k-points) and 28 s (bands at 22 k-points) on 4 vCPUs (Intel Xeon).", "r²SCAN+SOC single point with band energies, 2 runs (9 atoms, 16 k-points): 7 s (bands at 9 k-points) and 23 s (with a search for the band edges over many further k-points) on 16 vCPUs.", "Together these used 15 vCPU-minutes."]}}